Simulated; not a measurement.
{"formula": "FeGe", "space_group": "P6/mmm", "property": "relaxed structure and ground state", "method": {"name": "LDA", "program": "dft", "in_general": "The crystal is relaxed with density functional theory in a plane-wave PAW code, using LDA, the local density approximation, with spin. DFT starts from a learned potential's guess (PET-MAD or PET-OMat) where that lies near the starting structure, and from the starting structure too where the guess goes far. A few collinear magnetic orders are tried wherever a moment survives, and the relaxation keeps the starting symmetry unless such an order lowers it. All this is at 0 K, for perfectly ordered crystals, without zero-point energy, spin–orbit coupling, a Hubbard U or long-range dispersion forces.", "caveats": ["Its PAW files were made for PBE, and in tests two programs' LDA formation energies typically differed by 0.01 eV per atom, and by 0.02 in oxides."]}, "structure": {"cell": {"a": 4.864, "c": 3.914}, "sites": [["Fe", "3f", 0.5, 0, 0], ["Ge", "1a", 0, 0, 0], ["Ge", "2d", "1/3", "2/3", 0.5]], "relaxed_in": "LDA", "starting_structure": "a calculated one from the Materials Project", "before_relaxation": {"space_group": "P6/mmm", "cell": {"a": 4.998, "c": 4.116}, "sites": [["Fe", "3f", 0.5, 0, 0], ["Ge", "1a", 0, 0, 0], ["Ge", "2d", "1/3", "2/3", 0.5]]}}, "values": {"volume_Å3_per_atom": 13.37, "density_g_per_cm3": 7.98, "formation_energy_eV_per_atom": -0.159, "band_gap_eV": 0.0, "magnetic_order": "antiferromagnetic", "net_spin_moment_μB_per_formula_unit": 0.0, "largest_atomic_spin_moment_μB": 1.24}, "notes_on_the_results": {"notes": ["Relaxed FeGe: space group P6/mmm, 6 atoms in the primitive cell, 13.37 Å³ per atom, 7.98 g/cm³", "Neighbours: Fe has 6 Ge (4 at 2.41 and 2 at 2.43 Å) and 4 Fe at 2.43 Å. Ge1 has 6 Fe at 2.43 Å. Ge2 has 6 Fe at 2.41 Å and 3 Ge at 2.81 Å.", "Formation energy: −0.159 eV per atom, from hcp Fe (space group P6_3/mmc; LDA puts this form 160 meV per atom lower than bcc Fe) and Ge (space group Fd-3m).", "Magnetism: antiferromagnetic, with no net moment. Spins are parallel out to 2.43 Å, and opposed in all of the Fe–Fe pairs at 3.91 Å and in none at 4.21 Å. The spins form alternating (001) layers, 3.9 Å apart. The moments within atomic spheres, whose radii are about 0.4 of each atom's shortest bond and so grow with it, are Fe ±1.24, Ge1 ±0.05 μB.", "This is the lowest state found from 14 collinear starts. On the structure relaxed from parallel spins, rougher runs with fewer k-points give the states these energies in meV per Fe, by the share of Fe–Fe pairs that are opposed: this order (none at 2.43 Å and all at 3.91 Å), −5.1; parallel, 0; 1/3 at 2.43 Å and all at 3.91 Å, +70; 1/3 at 2.43 Å and none at 3.91 Å, +75. With each relaxed and with the full k-points, this state lies 7.1 meV per Fe below parallel spins. The list leaves out further states, from +120 up.", "Band gap (LDA): none, so it is a metal. The density of states at the Fermi level, averaged over about 0.1 eV, is 0.79 per eV per atom."]}, "run_times": {"this_calculation": ["LDA single point, 19 runs: from 4 s (6 atoms, 150 k-points, spin-polarised) to 43 s (12 atoms, 384 k-points, spin-polarised, light settings) on 4 vCPUs (AMD EPYC), summing to 4.2 min.", "LDA single point (12 atoms, 600 k-points, spin-polarised): 43 s on 16 vCPUs (Intel Xeon).", "LDA relaxation (6 atoms, 640 k-points, spin-polarised, 7 steps): 14 s on 4 vCPUs (AMD EPYC).", "LDA relaxation, 2 runs (12 atoms, spin-polarised): 8 s (700 k-points, 7 steps) and 27 s (256 k-points, 8 steps) on 16 vCPUs (AMD EPYC).", "LDA single point, 4 runs (spin-polarised, light settings): from 12 s (6 atoms, 441 k-points) to 2.4 min (12 atoms, 245 k-points) on 4 vCPUs (AMD EPYC), summing to 3.1 min.", "LDA single point with band energies (12 atoms, 700 k-points, bands at 138 k-points, spin-polarised): 16 s on 16 vCPUs (Intel Xeon).", "Together these used 55 vCPU-minutes."]}}